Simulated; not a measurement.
{"formula": "C16H12ClFO3S", "space_group": "P-1", "property": "Bader charges", "method": {"name": "r²SCAN+rVV10, with Bader's analysis of the density", "program": "our DFT code", "known_error": "In our tests on over 100 crystals, our DFT code's and VASP's mean charges of an element differed by 0.01 e in the median, and by about 0.3 e at most, in perchlorates, where our DFT code's match a calculation with all the electrons."}, "notes": ["Sites are numbered by element in the order of the structure's list, and are given only where an element's atoms differ by 0.05 e or more.", "A Bader charge is not an oxidation state: in a salt it's usually smaller, and in an alloy it also counts how the atoms share the space.", "Our own script averages the atoms' charges, and gives any maximum of the density on a bond between two like atoms of a non-metal or metalloid to those atoms.", "The remaining notes are on the crystal's structure and ground state.", "In a crystal of molecules, the gap in r²SCAN+rVV10 was typically 35 to 45% narrower than by G₀W₀ in our tests."], "values": {"mean_charges_e": {"C": 0.08, "H": 0.08, "O": -1.3, "S": 2.7, "Cl": -0.26, "F": -0.69}, "charges_of_unlike_sites_e": {"C1": -0.01, "C2": 0.48, "C3": 0.03, "C4": 0.02, "C5": 0.04, "C6": 0.03, "C7": 0.04, "C8": -0.21, "C9": 0.0, "C10": 0.07, "C11": 0.0, "C12": 0.0, "C13": 0.43, "C14": -0.18, "C15": 0.0, "C16": 0.51, "H1": 0.09, "H2": 0.1, "H3": 0.06, "H4": 0.1, "H5": 0.03, "H6": 0.11, "H7": 0.07, "H8": 0.1, "H9": 0.03, "H10": 0.07, "H11": 0.06, "H12": 0.08, "O1": -1.38, "O2": -1.15, "O3": -1.38}, "mean_basin_volumes_Å3": {"C": 10.1, "H": 6.4, "O": 16.6, "S": 6.8, "Cl": 29.8, "F": 16.3}}, "structure": {"cell": {"a": 8.21, "b": 9.751, "c": 9.933, "alpha": 73.99, "beta": 67.09, "gamma": 74.77}, "sites": [["C", "2i", 0.0148, 0.2954, 0.4979], ["C", "2i", 0.0851, 0.9188, 0.3381], ["C", "2i", 0.089, 0.0065, 0.6376], ["C", "2i", 0.1259, 0.776, 0.4061], ["C", "2i", 0.1117, 0.6493, 0.0049], ["C", "2i", 0.1556, 0.6045, 0.8714], ["C", "2i", 0.1774, 0.5695, 0.1177], ["C", "2i", 0.1912, 0.2219, 0.4719], ["C", "2i", 0.2286, 0.078, 0.5401], ["C", "2i", 0.2721, 0.4749, 0.8427], ["C", "2i", 0.2917, 0.4384, 0.0919], ["C", "2i", 0.3175, 0.4255, 0.701], ["C", "2i", 0.3367, 0.3964, 0.9562], ["C", "2i", 0.387, 0.3227, 0.1742], ["C", "2i", 0.3979, 0.9171, 0.8952], ["C", "2i", 0.4811, 0.2222, 0.0858], ["H", "2i", 0.014, 0.592, 0.554], ["H", "2i", 0.1156, 0.8952, 0.693], ["H", "2i", 0.0971, 0.6702, 0.7886], ["H", "2i", 0.1425, 0.6076, 0.2195], ["H", "2i", 0.199, 0.3991, 0.6957], ["H", "2i", 0.2641, 0.7212, 0.3827], ["H", "2i", 0.2722, 0.9165, 0.9897], ["H", "2i", 0.3654, 0.021, 0.5186], ["H", "2i", 0.4215, 0.3291, 0.6908], ["H", "2i", 0.3687, 0.9353, 0.7932], ["H", "2i", 0.3634, 0.5107, 0.6052], ["H", "2i", 0.4574, 0.0065, 0.8915], ["O", "2i", 0.3176, 0.4615, 0.378], ["O", "2i", 0.4524, 0.2656, 0.9532], ["O", "2i", 0.4679, 0.7737, 0.6182], ["S", "2i", 0.3717, 0.3139, 0.3554], ["Cl", "2i", 0.0356, 0.1876, 0.9675], ["F", "2i", 0.2211, 0.9882, 0.245]], "relaxed_in": "r²SCAN+rVV10", "starting_structure": "a measured one from the Crystallography Open Database"}, "ground_state": {"method": "r²SCAN+rVV10", "program": "our DFT code", "energy_above_hull_meV_per_atom": 252, "magnetic_order": "none"}, "run_times": {"this_property": ["Our DFT code, r²SCAN+rVV10 single point with Bader charges (68 atoms, 60 k-points): 85 s on 16 vCPUs (Intel Xeon)."]}}